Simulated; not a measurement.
{"material": "amorphous Ga₀.₆Al₀.₄O₁.₅ on 4H-SiC", "family": "amorphous insulators on GaN and silicon carbide", "design": {"channel": "4H-SiC", "host": "Ga", "guest": "Al", "share": 0.4, "nitrogen": 0}, "what": "one periodic stack of amorphous Ga₀.₆Al₀.₄O₁.₅ and 4H-SiC(0001), with two interfaces", "formula": "Al18Ga28C120H24O81Si120", "method": "Quenched from the melt with the learned potential PET-MAD, and partly relaxed in r²SCAN with the channel's inner planes held. The barriers use this stack's line-up, HSE06 edges for the channel, and dielectric-dependent PBE0 edges for the vibrating glass. The channel is two mirrored halves, whose backs are capped with hydrogen and face each other across a gap.", "check_against_measurements": {"summary": "Barriers for holes were compared with 18 photoemission values from three groups, mostly of simple oxides on GaN. A change of insulator within one group's values was 0.63 eV off, against 1.03 eV for predicting no change, but among the metal oxides alone it was hardly better than predicting no change. Barriers for electrons failed the same check (1.6 eV off, no better than no change), and oxynitrides, the interface's own dipole and the other properties are unchecked.", "properties": {"barrier for holes": {"bar": "missed, with an error in a change of 0.63 eV, where 0.5 was allowed and predicting no change gives 1.03", "least_change_taken_as_resolved": "0.65 eV"}}, "failed": {"barrier for electrons": "an error in a change of 1.63 eV, against a bar of 0.50 and 1.60 for predicting no change"}}, "known_limit": "Against 12 measured cases on GaN and SiC, ten of this method's conduction edges were within about 0.8 eV, as often high as low. MgO's was about 3 eV too low, and that of an oxide of Al and Ti 1.5 eV too high. So a change in the barrier for electrons between insulators was no better than predicting none.", "caveats": ["By our own rule, a cell is partly crystallised if its cations' strongest Bragg peak is over half a perfect crystal's. Glassy ones have 0.15 to 0.4 of it, and some lie between.", "The hybrid's gaps of these glasses can miss those of real films by about 2 eV either way. Silica's is 9.9 eV against a measured 8.9 (Afanas'ev and Stesmans, 2000), and MgO's barriers on GaN are 2.3 eV for holes and 0.1 for electrons, against a measured 1.2 and 2.8 (Supardan and colleagues, 2019)."], "quench_ps": 14.4, "partly_crystallised": false, "strongest_bragg_peak_of_the_cations": 0.244, "barriers_ev": {"electrons": -0.789, "holes": 3.035}, "r2scan_gap_at_one_k_point_ev": 1.752, "largest_force_left_ev_angstrom": 0.118, "structure_from_learned_potential": {"lattice_angstrom": [[9.228, 5.328, 0.0], [-9.228, 5.328, 0.0], [0.0, 0.0, 45.043]], "sites_fractional": [["Si", 0.9963, 0.505, 0.61], ["Si", 0.1628, 0.8384, 0.6096], ["Si", 0.9992, 0.002, 0.6079], ["Si", 0.16, 0.3313, 0.6106], ["Si", 0.3328, 0.6703, 0.608], ["Si", 0.337, 0.1696, 0.6084], ["Si", 0.4942, 0.5007, 0.609], ["Si", 0.6654, 0.836, 0.6062], ["Si", 0.5037, 0.0026, 0.6087], ["Si", 0.6659, 0.3395, 0.6075], ["Si", 0.832, 0.6713, 0.6085], ["Si", 0.8305, 0.1747, 0.6092], ["C", 0.1634, 0.6708, 0.5959], ["C", 0.3334, 0.0007, 0.5955], ["C", 0.1679, 0.168, 0.5953], ["C", 0.3275, 0.4992, 0.5951], ["C", 0.4996, 0.8357, 0.5934], ["C", 0.4983, 0.3361, 0.5942], ["C", 0.664, 0.6672, 0.5945], ["C", 0.8344, 0.0073, 0.5947], ["C", 0.666, 0.1718, 0.594], ["C", 0.8327, 0.5052, 0.5945], ["C", 0.9983, 0.8362, 0.5938], ["C", 0.9975, 0.3384, 0.5956], ["Si", 0.1656, 0.6673, 0.5532], ["Si", 0.3331, 0.9997, 0.553], ["Si", 0.1671, 0.167, 0.553], ["Si", 0.3319, 0.4993, 0.5531], ["Si", 0.4998, 0.8337, 0.5522], ["Si", 0.4994, 0.3336, 0.5525], ["Si", 0.6661, 0.6663, 0.5526], ["Si", 0.8339, 0.0019, 0.5526], ["Si", 0.6668, 0.1674, 0.5525], ["Si", 0.8335, 0.501, 0.5527], ["Si", 0.9999, 0.8337, 0.5524], ["Si", 0.9995, 0.3345, 0.5532], ["C", 0.1667, 0.5, 0.5387], ["C", 0.3333, 0.8333, 0.5387], ["C", 0.1667, 1.0, 0.5387], ["C", 0.3333, 0.3333, 0.5387], ["C", 0.5, 0.6667, 0.5387], ["C", 0.5, 0.1667, 0.5387], ["C", 0.6667, 0.5, 0.5387], ["C", 0.8333, 0.8333, 0.5387], ["C", 0.6667, 1.0, 0.5387], ["C", 0.8333, 0.3333, 0.5387], ["C", 0.0, 0.6667, 0.5387], ["C", 0.0, 0.1667, 0.5387], ["Si", 0.1667, 0.5, 0.4966], ["Si", 0.3333, 0.8333, 0.4966], ["Si", 0.1667, 1.0, 0.4966], ["Si", 0.3333, 0.3333, 0.4966], ["Si", 0.5, 0.6667, 0.4966], ["Si", 0.5, 0.1667, 0.4966], ["Si", 0.6667, 0.5, 0.4966], ["Si", 0.8333, 0.8333, 0.4966], ["Si", 0.6667, 1.0, 0.4966], ["Si", 0.8333, 0.3333, 0.4966], ["Si", 0.0, 0.6667, 0.4966], ["Si", 0.0, 0.1667, 0.4966], ["C", 0.1667, 0.6667, 0.4826], ["C", 0.3333, 0.0, 0.4826], ["C", 0.1667, 0.1667, 0.4826], ["C", 0.3333, 0.5, 0.4826], ["C", 0.5, 0.8333, 0.4826], ["C", 0.5, 0.3333, 0.4826], ["C", 0.6667, 0.6667, 0.4826], ["C", 0.8333, 0.0, 0.4826], ["C", 0.6667, 0.1667, 0.4826], ["C", 0.8333, 0.5, 0.4826], ["C", 0.0, 0.8333, 0.4826], ["C", 0.0, 0.3333, 0.4826], ["Si", 0.1667, 0.6667, 0.4407], ["Si", 0.3333, 0.0, 0.4407], ["Si", 0.1667, 0.1667, 0.4407], ["Si", 0.3333, 0.5, 0.4407], ["Si", 0.5, 0.8333, 0.4407], ["Si", 0.5, 0.3333, 0.4407], ["Si", 0.6667, 0.6667, 0.4407], ["Si", 0.8333, 0.0, 0.4407], ["Si", 0.6667, 0.1667, 0.4407], ["Si", 0.8333, 0.5, 0.4407], ["Si", 0.0, 0.8333, 0.4407], ["Si", 0.0, 0.3333, 0.4407], ["C", 1.0, 0.5, 0.4269], ["C", 0.1667, 0.8333, 0.4269], ["C", 0.0, 0.0, 0.4269], ["C", 0.1667, 0.3333, 0.4269], ["C", 0.3333, 0.6667, 0.4269], ["C", 0.3333, 0.1667, 0.4269], ["C", 0.5, 0.5, 0.4269], ["C", 0.6667, 0.8333, 0.4269], ["C", 0.5, 1.0, 0.4269], ["C", 0.6667, 0.3333, 0.4269], ["C", 0.8333, 0.6667, 0.4269], ["C", 0.8333, 0.1667, 0.4269], ["Si", 1.0, 0.5, 0.3848], ["Si", 0.1667, 0.8333, 0.3848], ["Si", 0.0, 0.0, 0.3848], ["Si", 0.1667, 0.3333, 0.3848], ["Si", 0.3333, 0.6667, 0.3848], ["Si", 0.3333, 0.1667, 0.3848], ["Si", 0.5, 0.5, 0.3848], ["Si", 0.6667, 0.8333, 0.3848], ["Si", 0.5, 1.0, 0.3848], ["Si", 0.6667, 0.3333, 0.3848], ["Si", 0.8333, 0.6667, 0.3848], ["Si", 0.8333, 0.1667, 0.3848], ["C", 0.1667, 0.6667, 0.3708], ["C", 0.3333, 0.0, 0.3708], ["C", 0.1667, 0.1667, 0.3708], ["C", 0.3333, 0.5, 0.3708], ["C", 0.5, 0.8333, 0.3708], ["C", 0.5, 0.3333, 0.3708], ["C", 0.6667, 0.6667, 0.3708], ["C", 0.8333, 0.0, 0.3708], ["C", 0.6667, 0.1667, 0.3708], ["C", 0.8333, 0.5, 0.3708], ["C", 0.0, 0.8333, 0.3708], ["C", 0.0, 0.3333, 0.3708], ["H", 0.1667, 0.6667, 0.3471], ["H", 0.3333, 0.0, 0.3471], ["H", 0.1667, 0.1667, 0.3471], ["H", 0.3333, 0.5, 0.3471], ["H", 0.5, 0.8333, 0.3471], ["H", 0.5, 0.3333, 0.3471], ["H", 0.6667, 0.6667, 0.3471], ["H", 0.8333, 0.0, 0.3471], ["H", 0.6667, 0.1667, 0.3471], ["H", 0.8333, 0.5, 0.3471], ["H", 0.0, 0.8333, 0.3471], ["H", 0.0, 0.3333, 0.3471], ["Si", 0.0015, 0.5051, 0.9978], ["Si", 0.1644, 0.8326, 0.0003], ["Si", 0.9968, 0.9979, 0.9993], ["Si", 0.1758, 0.3356, 0.997], ["Si", 0.337, 0.6705, 0.9997], ["Si", 0.3278, 0.1616, 0.9989], ["Si", 0.5029, 0.5078, 0.999], ["Si", 0.6656, 0.8352, 0.0021], ["Si", 0.4981, 0.0005, 0.0003], ["Si", 0.6668, 0.3366, 0.0009], ["Si", 0.8317, 0.6659, 0.0003], ["Si", 0.833, 0.1648, 0.999], ["C", 0.1682, 0.6681, 0.0135], ["C", 0.3315, 0.9993, 0.0141], ["C", 0.1638, 0.165, 0.0132], ["C", 0.3357, 0.5024, 0.0135], ["C", 0.5007, 0.8366, 0.015], ["C", 0.4969, 0.3348, 0.0123], ["C", 0.6673, 0.6685, 0.0146], ["C", 0.8342, 0.0013, 0.014], ["C", 0.6681, 0.1693, 0.0137], ["C", 0.8335, 0.5007, 0.0143], ["C", 0.9976, 0.8332, 0.014], ["C", 0.0031, 0.3348, 0.0106], ["Si", 0.1669, 0.6667, 0.0554], ["Si", 0.3327, 0.9997, 0.0558], ["Si", 0.166, 0.1664, 0.0553], ["Si", 0.3337, 0.5001, 0.0554], ["Si", 0.4996, 0.8337, 0.0562], ["Si", 0.4989, 0.3337, 0.0553], ["Si", 0.6665, 0.6665, 0.0562], ["Si", 0.834, 0.0006, 0.056], ["Si", 0.6673, 0.1673, 0.0557], ["Si", 0.8337, 0.5001, 0.0559], ["Si", 0.9995, 0.8335, 0.0558], ["Si", 0.001, 0.3339, 0.0544], ["C", 0.1667, 0.5, 0.0698], ["C", 0.3333, 0.8333, 0.0698], ["C", 0.1667, 1.0, 0.0698], ["C", 0.3333, 0.3333, 0.0698], ["C", 0.5, 0.6667, 0.0698], ["C", 0.5, 0.1667, 0.0698], ["C", 0.6667, 0.5, 0.0698], ["C", 0.8333, 0.8333, 0.0698], ["C", 0.6667, 1.0, 0.0698], ["C", 0.8333, 0.3333, 0.0698], ["C", 0.0, 0.6667, 0.0698], ["C", 0.0, 0.1667, 0.0698], ["Si", 0.1667, 0.5, 0.1118], ["Si", 0.3333, 0.8333, 0.1118], ["Si", 0.1667, 1.0, 0.1118], ["Si", 0.3333, 0.3333, 0.1118], ["Si", 0.5, 0.6667, 0.1118], ["Si", 0.5, 0.1667, 0.1118], ["Si", 0.6667, 0.5, 0.1118], ["Si", 0.8333, 0.8333, 0.1118], ["Si", 0.6667, 1.0, 0.1118], ["Si", 0.8333, 0.3333, 0.1118], ["Si", 0.0, 0.6667, 0.1118], ["Si", 0.0, 0.1667, 0.1118], ["C", 0.1667, 0.6667, 0.1258], ["C", 0.3333, 0.0, 0.1258], ["C", 0.1667, 0.1667, 0.1258], ["C", 0.3333, 0.5, 0.1258], ["C", 0.5, 0.8333, 0.1258], ["C", 0.5, 0.3333, 0.1258], ["C", 0.6667, 0.6667, 0.1258], ["C", 0.8333, 0.0, 0.1258], ["C", 0.6667, 0.1667, 0.1258], ["C", 0.8333, 0.5, 0.1258], ["C", 0.0, 0.8333, 0.1258], ["C", 0.0, 0.3333, 0.1258], ["Si", 0.1667, 0.6667, 0.1677], ["Si", 0.3333, 0.0, 0.1677], ["Si", 0.1667, 0.1667, 0.1677], ["Si", 0.3333, 0.5, 0.1677], ["Si", 0.5, 0.8333, 0.1677], ["Si", 0.5, 0.3333, 0.1677], ["Si", 0.6667, 0.6667, 0.1677], ["Si", 0.8333, 0.0, 0.1677], ["Si", 0.6667, 0.1667, 0.1677], ["Si", 0.8333, 0.5, 0.1677], ["Si", 0.0, 0.8333, 0.1677], ["Si", 0.0, 0.3333, 0.1677], ["C", 1.0, 0.5, 0.1816], ["C", 0.1667, 0.8333, 0.1816], ["C", 0.0, 0.0, 0.1816], ["C", 0.1667, 0.3333, 0.1816], ["C", 0.3333, 0.6667, 0.1816], ["C", 0.3333, 0.1667, 0.1816], ["C", 0.5, 0.5, 0.1816], ["C", 0.6667, 0.8333, 0.1816], ["C", 0.5, 1.0, 0.1816], ["C", 0.6667, 0.3333, 0.1816], ["C", 0.8333, 0.6667, 0.1816], ["C", 0.8333, 0.1667, 0.1816], ["Si", 1.0, 0.5, 0.2236], ["Si", 0.1667, 0.8333, 0.2236], ["Si", 0.0, 0.0, 0.2236], ["Si", 0.1667, 0.3333, 0.2236], ["Si", 0.3333, 0.6667, 0.2236], ["Si", 0.3333, 0.1667, 0.2236], ["Si", 0.5, 0.5, 0.2236], ["Si", 0.6667, 0.8333, 0.2236], ["Si", 0.5, 1.0, 0.2236], ["Si", 0.6667, 0.3333, 0.2236], ["Si", 0.8333, 0.6667, 0.2236], ["Si", 0.8333, 0.1667, 0.2236], ["C", 0.1667, 0.6667, 0.2376], ["C", 0.3333, 0.0, 0.2376], ["C", 0.1667, 0.1667, 0.2376], ["C", 0.3333, 0.5, 0.2376], ["C", 0.5, 0.8333, 0.2376], ["C", 0.5, 0.3333, 0.2376], ["C", 0.6667, 0.6667, 0.2376], ["C", 0.8333, 0.0, 0.2376], ["C", 0.6667, 0.1667, 0.2376], ["C", 0.8333, 0.5, 0.2376], ["C", 0.0, 0.8333, 0.2376], ["C", 0.0, 0.3333, 0.2376], ["H", 0.1667, 0.6667, 0.2614], ["H", 0.3333, 0.0, 0.2614], ["H", 0.1667, 0.1667, 0.2614], ["H", 0.3333, 0.5, 0.2614], ["H", 0.5, 0.8333, 0.2614], ["H", 0.5, 0.3333, 0.2614], ["H", 0.6667, 0.6667, 0.2614], ["H", 0.8333, 0.0, 0.2614], ["H", 0.6667, 0.1667, 0.2614], ["H", 0.8333, 0.5, 0.2614], ["H", 0.0, 0.8333, 0.2614], ["H", 0.0, 0.3333, 0.2614], ["Ga", 0.5649, 0.8804, 0.7312], ["O", 0.9336, 0.8089, 0.695], ["Ga", 0.0616, 0.3636, 0.8363], ["O", 0.4831, 0.7799, 0.8509], ["O", 0.9918, 0.3256, 0.6965], ["O", 0.3055, 0.0355, 0.701], ["Ga", 0.8479, 0.3607, 0.6755], ["Ga", 0.7345, 0.1627, 0.7758], ["O", 0.2984, 0.0776, 0.806], ["O", 0.5013, 0.0105, 0.9644], ["O", 0.81, 0.1368, 0.9622], ["O", 0.1914, 0.7282, 0.6927], ["O", 0.6232, 0.2236, 0.8023], ["O", 0.9851, 0.9854, 0.9614], ["O", 0.9091, 0.3923, 0.8232], ["Al", 0.5446, 0.3915, 0.8763], ["O", 0.6744, 0.9773, 0.7974], ["O", 0.1659, 0.8444, 0.7573], ["Ga", 0.9959, 0.6811, 0.6733], ["O", 0.1054, 0.019, 0.8599], ["O", 0.1136, 0.6306, 0.9057], ["Ga", 0.3018, 0.1984, 0.7207], ["O", 0.3688, 0.793, 0.7423], ["O", 0.3406, 0.6816, 0.6432], ["O", 0.167, 0.7025, 0.811], ["O", 0.2003, 0.3471, 0.9002], ["O", 0.173, 0.1263, 0.7543], ["Al", 0.8956, 0.5185, 0.7422], ["Ga", 0.7142, 0.5728, 0.7814], ["Ga", 0.3082, 0.3059, 0.9318], ["O", 0.7773, 0.8754, 0.8474], ["Al", 0.3068, 0.6876, 0.8313], ["O", 0.5716, 0.5748, 0.865], ["O", 0.6646, 0.3482, 0.6437], ["Ga", 0.8875, 0.4954, 0.885], ["Ga", 0.7025, 0.6802, 0.835], ["O", 0.6709, 0.1679, 0.9088], ["O", 0.1355, 0.3065, 0.6458], ["Ga", 0.2641, 0.871, 0.7217], ["O", 0.3773, 0.6174, 0.908], ["O", 0.9717, 0.9574, 0.796], ["O", 0.334, 0.5607, 0.696], ["Al", 0.123, 0.7797, 0.8837], ["Ga", 0.1473, 0.9778, 0.7792], ["O", 0.4211, 0.2483, 0.855], ["O", 0.5272, 0.007, 0.6442], ["O", 0.8892, 0.1259, 0.7677], ["O", 0.7761, 0.3304, 0.7505], ["O", 0.6781, 0.8477, 0.6425], ["O", 0.8416, 0.6913, 0.6449], ["O", 0.0015, 0.5284, 0.9626], ["O", 0.0852, 0.5465, 0.7455], ["O", 0.8989, 0.0724, 0.9057], ["Al", 0.7208, 0.2863, 0.8363], ["O", 0.3505, 0.1641, 0.6459], ["O", 0.6441, 0.6799, 0.6885], ["O", 0.1447, 0.1464, 0.6931], ["O", 0.6623, 0.8329, 0.9655], ["Ga", 0.8092, 0.9622, 0.9394], ["O", 0.2043, 0.12, 0.9144], ["O", 0.6629, 0.3376, 0.9634], ["Al", 0.6638, 0.9881, 0.6644], ["O", 0.9794, 0.5119, 0.6469], ["Ga", 0.647, 0.9456, 0.8372], ["Ga", 0.461, 0.2372, 0.7887], ["Ga", 0.3384, 0.4675, 0.7846], ["O", 0.0564, 0.8312, 0.9151], ["O", 0.6119, 0.0624, 0.7436], ["Ga", 0.0019, 0.1761, 0.6745], ["O", 0.7339, 0.5653, 0.7408], ["Ga", 0.1555, 0.4653, 0.7173], ["O", 0.361, 0.68, 0.9644], ["O", 0.8212, 0.0007, 0.6843], ["O", 0.2774, 0.8899, 0.8624], ["O", 0.4896, 0.4277, 0.7882], ["O", 0.714, 0.8446, 0.7428], ["O", 0.3049, 0.14, 0.963], ["O", 0.9668, 0.3732, 0.8839], ["O", 0.1438, 0.8324, 0.9641], ["O", 0.894, 0.5241, 0.7006], ["O", 0.5114, 0.3935, 0.9155], ["Al", 0.3474, 0.722, 0.6796], ["O", 0.5201, 0.8716, 0.6914], ["Al", 0.6144, 0.22, 0.7303], ["Ga", 0.0838, 0.2287, 0.767], ["O", 0.979, 0.6571, 0.8588], ["Al", 0.4996, 0.6934, 0.9418], ["Al", 0.6698, 0.4926, 0.9419], ["O", 0.6966, 0.7315, 0.7949], ["Ga", 0.9672, 0.0085, 0.8353], ["O", 0.9964, 0.9922, 0.645], ["Al", 0.5233, 0.6965, 0.8832], ["Al", 0.5169, 0.2672, 0.6689], ["Ga", 0.8212, 0.1798, 0.8889], ["Al", 0.1843, 0.5083, 0.896], ["O", 0.7522, 0.548, 0.8216], ["O", 0.1594, 0.3319, 0.803], ["O", 0.9152, 0.606, 0.7783], ["O", 0.9928, 0.1802, 0.8517], ["Ga", 0.1756, 0.0226, 0.6681], ["O", 0.3509, 0.6391, 0.795], ["O", 0.2098, 0.5328, 0.8541], ["Ga", 0.9585, 0.5946, 0.8182], ["O", 0.1469, 0.8491, 0.6467], ["O", 0.7114, 0.1263, 0.8522], ["Ga", 0.7657, 0.7241, 0.72], ["Ga", 0.6535, 0.1645, 0.9472], ["Al", 0.8165, 0.8337, 0.6662], ["Ga", 0.0897, 0.1533, 0.8886], ["O", 0.8185, 0.1787, 0.6468], ["O", 0.2073, 0.3408, 0.9617], ["Al", 0.4727, 0.5215, 0.6819], ["O", 0.5275, 0.5332, 0.9616], ["O", 0.4491, 0.3501, 0.6953], ["Ga", 0.2187, 0.6937, 0.7713], ["O", 0.704, 0.381, 0.8667], ["O", 0.8246, 0.5431, 0.918], ["O", 0.4845, 0.4886, 0.6445], ["O", 0.6411, 0.7954, 0.9132], ["O", 0.2321, 0.3916, 0.7468], ["Al", 0.1466, 0.9812, 0.9418], ["Ga", 0.2945, 0.06, 0.8496], ["Al", 0.9986, 0.6641, 0.9394], ["O", 0.8236, 0.6512, 0.9639], ["O", 0.4598, 0.213, 0.7472], ["O", 0.6425, 0.2391, 0.6921], ["Al", 0.7881, 0.9172, 0.7792]]}, "structure_after_r2scan": {"lattice_angstrom": [[9.228, 5.328, 0.0], [-9.228, 5.328, 0.0], [0.0, 0.0, 45.043]], "sites_fractional": [["Si", 0.9971, 0.502, 0.6096], ["Si", 0.1635, 0.835, 0.6093], ["Si", 0.0001, 0.9995, 0.6079], ["Si", 0.1611, 0.3287, 0.6107], ["Si", 0.3334, 0.6677, 0.6081], ["Si", 0.3378, 0.167, 0.6084], ["Si", 0.4952, 0.4989, 0.6089], ["Si", 0.6661, 0.833, 0.6064], ["Si", 0.5046, 0.0003, 0.6089], ["Si", 0.6663, 0.3367, 0.6078], ["Si", 0.8323, 0.6686, 0.6084], ["Si", 0.8312, 0.1717, 0.6091], ["C", 0.1643, 0.6682, 0.5958], ["C", 0.3341, 0.9984, 0.5957], ["C", 0.1686, 0.1658, 0.5955], ["C", 0.3282, 0.4974, 0.5953], ["C", 0.5002, 0.8335, 0.5937], ["C", 0.4991, 0.3343, 0.5944], ["C", 0.6646, 0.6652, 0.5945], ["C", 0.8347, 0.0045, 0.5949], ["C", 0.6665, 0.1695, 0.5942], ["C", 0.8329, 0.5025, 0.5947], ["C", 0.999, 0.8339, 0.594], ["C", 0.9984, 0.3357, 0.5957], ["Si", 0.1657, 0.6668, 0.5531], ["Si", 0.3333, 0.9992, 0.553], ["Si", 0.1674, 0.1666, 0.553], ["Si", 0.332, 0.4989, 0.5531], ["Si", 0.5, 0.8333, 0.5523], ["Si", 0.4995, 0.3332, 0.5526], ["Si", 0.666, 0.6659, 0.5526], ["Si", 0.834, 0.0015, 0.5526], ["Si", 0.6668, 0.1671, 0.5525], ["Si", 0.8333, 0.5004, 0.5527], ["Si", 0.9999, 0.8333, 0.5524], ["Si", 0.9996, 0.334, 0.5532], ["C", 0.1667, 0.5, 0.5387], ["C", 0.3333, 0.8333, 0.5387], ["C", 0.1667, 1.0, 0.5387], ["C", 0.3333, 0.3333, 0.5387], ["C", 0.5, 0.6667, 0.5387], ["C", 0.5, 0.1667, 0.5387], ["C", 0.6667, 0.5, 0.5387], ["C", 0.8333, 0.8333, 0.5387], ["C", 0.6667, 1.0, 0.5387], ["C", 0.8333, 0.3333, 0.5387], ["C", 0.0, 0.6667, 0.5387], ["C", 0.0, 0.1667, 0.5387], ["Si", 0.1667, 0.5, 0.4966], ["Si", 0.3333, 0.8333, 0.4966], ["Si", 0.1667, 1.0, 0.4966], ["Si", 0.3333, 0.3333, 0.4966], ["Si", 0.5, 0.6667, 0.4966], ["Si", 0.5, 0.1667, 0.4966], ["Si", 0.6667, 0.5, 0.4966], ["Si", 0.8333, 0.8333, 0.4966], ["Si", 0.6667, 1.0, 0.4966], ["Si", 0.8333, 0.3333, 0.4966], ["Si", 0.0, 0.6667, 0.4966], ["Si", 0.0, 0.1667, 0.4966], ["C", 0.1667, 0.6667, 0.4826], ["C", 0.3333, 0.0, 0.4826], ["C", 0.1667, 0.1667, 0.4826], ["C", 0.3333, 0.5, 0.4826], ["C", 0.5, 0.8333, 0.4826], ["C", 0.5, 0.3333, 0.4826], ["C", 0.6667, 0.6667, 0.4826], ["C", 0.8333, 0.0, 0.4826], ["C", 0.6667, 0.1667, 0.4826], ["C", 0.8333, 0.5, 0.4826], ["C", 0.0, 0.8333, 0.4826], ["C", 0.0, 0.3333, 0.4826], ["Si", 0.1667, 0.6667, 0.4407], ["Si", 0.3333, 0.0, 0.4407], ["Si", 0.1667, 0.1667, 0.4407], ["Si", 0.3333, 0.5, 0.4407], ["Si", 0.5, 0.8333, 0.4407], ["Si", 0.5, 0.3333, 0.4407], ["Si", 0.6667, 0.6667, 0.4407], ["Si", 0.8333, 0.0, 0.4407], ["Si", 0.6667, 0.1667, 0.4407], ["Si", 0.8333, 0.5, 0.4407], ["Si", 0.0, 0.8333, 0.4407], ["Si", 0.0, 0.3333, 0.4407], ["C", 1.0, 0.5, 0.4269], ["C", 0.1667, 0.8333, 0.4269], ["C", 0.0, 0.0, 0.4269], ["C", 0.1667, 0.3333, 0.4269], ["C", 0.3333, 0.6667, 0.4269], ["C", 0.3333, 0.1667, 0.4269], ["C", 0.5, 0.5, 0.4269], ["C", 0.6667, 0.8333, 0.4269], ["C", 0.5, 1.0, 0.4269], ["C", 0.6667, 0.3333, 0.4269], ["C", 0.8333, 0.6667, 0.4269], ["C", 0.8333, 0.1667, 0.4269], ["Si", 1.0, 0.5, 0.3848], ["Si", 0.1667, 0.8333, 0.3848], ["Si", 0.0, 0.0, 0.3848], ["Si", 0.1667, 0.3333, 0.3848], ["Si", 0.3333, 0.6667, 0.3848], ["Si", 0.3333, 0.1667, 0.3848], ["Si", 0.5, 0.5, 0.3848], ["Si", 0.6667, 0.8333, 0.3848], ["Si", 0.5, 1.0, 0.3848], ["Si", 0.6667, 0.3333, 0.3848], ["Si", 0.8333, 0.6667, 0.3848], ["Si", 0.8333, 0.1667, 0.3848], ["C", 0.1667, 0.6667, 0.3708], ["C", 0.3333, 0.0, 0.3708], ["C", 0.1667, 0.1667, 0.3708], ["C", 0.3333, 0.5, 0.3708], ["C", 0.5, 0.8333, 0.3708], ["C", 0.5, 0.3333, 0.3708], ["C", 0.6667, 0.6667, 0.3708], ["C", 0.8333, 0.0, 0.3708], ["C", 0.6667, 0.1667, 0.3708], ["C", 0.8333, 0.5, 0.3708], ["C", 0.0, 0.8333, 0.3708], ["C", 0.0, 0.3333, 0.3708], ["H", 0.1667, 0.6667, 0.3471], ["H", 0.3333, 0.0, 0.3471], ["H", 0.1667, 0.1667, 0.3471], ["H", 0.3333, 0.5, 0.3471], ["H", 0.5, 0.8333, 0.3471], ["H", 0.5, 0.3333, 0.3471], ["H", 0.6667, 0.6667, 0.3471], ["H", 0.8333, 0.0, 0.3471], ["H", 0.6667, 0.1667, 0.3471], ["H", 0.8333, 0.5, 0.3471], ["H", 0.0, 0.8333, 0.3471], ["H", 0.0, 0.3333, 0.3471], ["Si", 0.0024, 0.5025, 0.998], ["Si", 0.1649, 0.8297, 0.0011], ["Si", 0.9981, 0.9952, 0.9997], ["Si", 0.1763, 0.3329, 0.9969], ["Si", 0.3381, 0.6675, 0.9993], ["Si", 0.3285, 0.1592, 0.9992], ["Si", 0.5033, 0.504, 0.9991], ["Si", 0.6657, 0.8327, 0.002], ["Si", 0.498, 0.9976, 0.0004], ["Si", 0.6676, 0.333, 0.0011], ["Si", 0.8318, 0.6631, 0.0006], ["Si", 0.8342, 0.1623, 0.9993], ["C", 0.1693, 0.6653, 0.0135], ["C", 0.3319, 0.9971, 0.0142], ["C", 0.1647, 0.163, 0.0132], ["C", 0.336, 0.4996, 0.0133], ["C", 0.5008, 0.834, 0.0148], ["C", 0.4979, 0.3319, 0.0121], ["C", 0.6675, 0.6662, 0.0144], ["C", 0.8348, 0.9986, 0.0139], ["C", 0.6686, 0.1664, 0.0136], ["C", 0.8338, 0.4981, 0.0143], ["C", 0.9978, 0.8305, 0.0143], ["C", 0.0038, 0.3326, 0.0105], ["Si", 0.1674, 0.6662, 0.0555], ["Si", 0.3328, 0.9993, 0.0559], ["Si", 0.1659, 0.1659, 0.0553], ["Si", 0.3338, 0.4997, 0.0553], ["Si", 0.4996, 0.8333, 0.0562], ["Si", 0.4989, 0.3332, 0.0553], ["Si", 0.6664, 0.6661, 0.0561], ["Si", 0.8341, 0.0, 0.056], ["Si", 0.6674, 0.1668, 0.0558], ["Si", 0.8337, 0.4996, 0.0559], ["Si", 0.9993, 0.8329, 0.056], ["Si", 0.0011, 0.3334, 0.0544], ["C", 0.1667, 0.5, 0.0698], ["C", 0.3333, 0.8333, 0.0698], ["C", 0.1667, 1.0, 0.0698], ["C", 0.3333, 0.3333, 0.0698], ["C", 0.5, 0.6667, 0.0698], ["C", 0.5, 0.1667, 0.0698], ["C", 0.6667, 0.5, 0.0698], ["C", 0.8333, 0.8333, 0.0698], ["C", 0.6667, 1.0, 0.0698], ["C", 0.8333, 0.3333, 0.0698], ["C", 0.0, 0.6667, 0.0698], ["C", 0.0, 0.1667, 0.0698], ["Si", 0.1667, 0.5, 0.1118], ["Si", 0.3333, 0.8333, 0.1118], ["Si", 0.1667, 1.0, 0.1118], ["Si", 0.3333, 0.3333, 0.1118], ["Si", 0.5, 0.6667, 0.1118], ["Si", 0.5, 0.1667, 0.1118], ["Si", 0.6667, 0.5, 0.1118], ["Si", 0.8333, 0.8333, 0.1118], ["Si", 0.6667, 1.0, 0.1118], ["Si", 0.8333, 0.3333, 0.1118], ["Si", 0.0, 0.6667, 0.1118], ["Si", 0.0, 0.1667, 0.1118], ["C", 0.1667, 0.6667, 0.1258], ["C", 0.3333, 0.0, 0.1258], ["C", 0.1667, 0.1667, 0.1258], ["C", 0.3333, 0.5, 0.1258], ["C", 0.5, 0.8333, 0.1258], ["C", 0.5, 0.3333, 0.1258], ["C", 0.6667, 0.6667, 0.1258], ["C", 0.8333, 0.0, 0.1258], ["C", 0.6667, 0.1667, 0.1258], ["C", 0.8333, 0.5, 0.1258], ["C", 0.0, 0.8333, 0.1258], ["C", 0.0, 0.3333, 0.1258], ["Si", 0.1667, 0.6667, 0.1677], ["Si", 0.3333, 0.0, 0.1677], ["Si", 0.1667, 0.1667, 0.1677], ["Si", 0.3333, 0.5, 0.1677], ["Si", 0.5, 0.8333, 0.1677], ["Si", 0.5, 0.3333, 0.1677], ["Si", 0.6667, 0.6667, 0.1677], ["Si", 0.8333, 0.0, 0.1677], ["Si", 0.6667, 0.1667, 0.1677], ["Si", 0.8333, 0.5, 0.1677], ["Si", 0.0, 0.8333, 0.1677], ["Si", 0.0, 0.3333, 0.1677], ["C", 1.0, 0.5, 0.1816], ["C", 0.1667, 0.8333, 0.1816], ["C", 0.0, 0.0, 0.1816], ["C", 0.1667, 0.3333, 0.1816], ["C", 0.3333, 0.6667, 0.1816], ["C", 0.3333, 0.1667, 0.1816], ["C", 0.5, 0.5, 0.1816], ["C", 0.6667, 0.8333, 0.1816], ["C", 0.5, 1.0, 0.1816], ["C", 0.6667, 0.3333, 0.1816], ["C", 0.8333, 0.6667, 0.1816], ["C", 0.8333, 0.1667, 0.1816], ["Si", 1.0, 0.5, 0.2236], ["Si", 0.1667, 0.8333, 0.2236], ["Si", 0.0, 0.0, 0.2236], ["Si", 0.1667, 0.3333, 0.2236], ["Si", 0.3333, 0.6667, 0.2236], ["Si", 0.3333, 0.1667, 0.2236], ["Si", 0.5, 0.5, 0.2236], ["Si", 0.6667, 0.8333, 0.2236], ["Si", 0.5, 1.0, 0.2236], ["Si", 0.6667, 0.3333, 0.2236], ["Si", 0.8333, 0.6667, 0.2236], ["Si", 0.8333, 0.1667, 0.2236], ["C", 0.1667, 0.6667, 0.2376], ["C", 0.3333, 0.0, 0.2376], ["C", 0.1667, 0.1667, 0.2376], ["C", 0.3333, 0.5, 0.2376], ["C", 0.5, 0.8333, 0.2376], ["C", 0.5, 0.3333, 0.2376], ["C", 0.6667, 0.6667, 0.2376], ["C", 0.8333, 0.0, 0.2376], ["C", 0.6667, 0.1667, 0.2376], ["C", 0.8333, 0.5, 0.2376], ["C", 0.0, 0.8333, 0.2376], ["C", 0.0, 0.3333, 0.2376], ["H", 0.1667, 0.6667, 0.2614], ["H", 0.3333, 0.0, 0.2614], ["H", 0.1667, 0.1667, 0.2614], ["H", 0.3333, 0.5, 0.2614], ["H", 0.5, 0.8333, 0.2614], ["H", 0.5, 0.3333, 0.2614], ["H", 0.6667, 0.6667, 0.2614], ["H", 0.8333, 0.0, 0.2614], ["H", 0.6667, 0.1667, 0.2614], ["H", 0.8333, 0.5, 0.2614], ["H", 0.0, 0.8333, 0.2614], ["H", 0.0, 0.3333, 0.2614], ["Ga", 0.5738, 0.8684, 0.7308], ["O", 0.9379, 0.7994, 0.6949], ["Ga", 0.067, 0.3439, 0.8354], ["O", 0.4887, 0.7605, 0.8506], ["O", 0.9966, 0.3146, 0.6964], ["O", 0.3114, 0.0254, 0.7005], ["Ga", 0.8541, 0.3511, 0.6749], ["Ga", 0.7424, 0.1485, 0.7764], ["O", 0.3041, 0.0609, 0.806], ["O", 0.4997, 0.0068, 0.9645], ["O", 0.8117, 0.1328, 0.9624], ["O", 0.1962, 0.7181, 0.6929], ["O", 0.6295, 0.2075, 0.8029], ["O", 0.9873, 0.9794, 0.9616], ["O", 0.9157, 0.3752, 0.823], ["Al", 0.5521, 0.3746, 0.877], ["O", 0.6816, 0.9616, 0.7982], ["O", 0.1735, 0.831, 0.7571], ["Ga", 0.9985, 0.6717, 0.6729], ["O", 0.1113, 0.0011, 0.8602], ["O", 0.1172, 0.611, 0.9023], ["Ga", 0.3081, 0.1869, 0.7205], ["O", 0.3773, 0.7825, 0.7422], ["O", 0.3405, 0.677, 0.6433], ["O", 0.1766, 0.6841, 0.8107], ["O", 0.2029, 0.3306, 0.9], ["O", 0.1794, 0.1109, 0.7542], ["Al", 0.9032, 0.5048, 0.7421], ["Ga", 0.7219, 0.5572, 0.7816], ["Ga", 0.3072, 0.2903, 0.9326], ["O", 0.7847, 0.8575, 0.8475], ["Al", 0.3154, 0.6647, 0.8302], ["O", 0.5788, 0.5579, 0.8655], ["O", 0.6655, 0.3412, 0.6442], ["Ga", 0.9006, 0.4867, 0.8859], ["Ga", 0.7098, 0.661, 0.8356], ["O", 0.6699, 0.1522, 0.9093], ["O", 0.1366, 0.301, 0.6459], ["Ga", 0.2728, 0.8616, 0.7215], ["O", 0.3798, 0.6007, 0.9076], ["O", 0.9765, 0.937, 0.7957], ["O", 0.3402, 0.5503, 0.6961], ["Al", 0.1279, 0.7664, 0.8836], ["Ga", 0.1533, 0.9628, 0.7791], ["O", 0.4306, 0.2334, 0.8548], ["O", 0.5304, 0.0053, 0.6446], ["O", 0.896, 0.1104, 0.7688], ["O", 0.7836, 0.3169, 0.7509], ["O", 0.6804, 0.8434, 0.6428], ["O", 0.8422, 0.6864, 0.6449], ["O", 0.0016, 0.5252, 0.9627], ["O", 0.0925, 0.5321, 0.7452], ["O", 0.9008, 0.0596, 0.9059], ["Al", 0.7278, 0.2719, 0.8368], ["O", 0.3526, 0.1577, 0.6459], ["O", 0.6482, 0.6706, 0.6893], ["O", 0.1489, 0.1361, 0.6933], ["O", 0.6636, 0.8292, 0.9652], ["Ga", 0.8143, 0.9582, 0.9405], ["O", 0.2052, 0.1049, 0.9142], ["O", 0.6651, 0.332, 0.9635], ["Al", 0.6664, 0.9837, 0.6645], ["O", 0.9818, 0.5067, 0.6468], ["Ga", 0.6547, 0.9285, 0.838], ["Ga", 0.4677, 0.2195, 0.7887], ["Ga", 0.3451, 0.4495, 0.7837], ["O", 0.0604, 0.8161, 0.9153], ["O", 0.6207, 0.0489, 0.7442], ["Ga", 0.0062, 0.1656, 0.6739], ["O", 0.7432, 0.5535, 0.741], ["Ga", 0.1614, 0.4517, 0.7168], ["O", 0.3643, 0.6748, 0.964], ["O", 0.8237, 0.9938, 0.6847], ["O", 0.2849, 0.8781, 0.8632], ["O", 0.4949, 0.409, 0.7877], ["O", 0.7197, 0.8299, 0.7433], ["O", 0.3056, 0.136, 0.963], ["O", 0.9692, 0.3547, 0.8834], ["O", 0.1421, 0.827, 0.9649], ["O", 0.8995, 0.5131, 0.7006], ["O", 0.5132, 0.3786, 0.9157], ["Al", 0.3517, 0.7116, 0.6798], ["O", 0.5237, 0.8632, 0.6915], ["Al", 0.6228, 0.2057, 0.7305], ["Ga", 0.0898, 0.213, 0.7664], ["O", 0.9825, 0.6468, 0.858], ["Al", 0.5016, 0.6816, 0.9419], ["Al", 0.6692, 0.4827, 0.9417], ["O", 0.7024, 0.7138, 0.7955], ["Ga", 0.9742, 0.9888, 0.8352], ["O", 0.9986, 0.9884, 0.6453], ["Al", 0.5279, 0.6786, 0.8835], ["Al", 0.5204, 0.2493, 0.6692], ["Ga", 0.8212, 0.166, 0.8897], ["Al", 0.1898, 0.4914, 0.8948], ["O", 0.7572, 0.5282, 0.8213], ["O", 0.1663, 0.316, 0.8022], ["O", 0.9241, 0.5918, 0.7785], ["O", 0.0011, 0.1619, 0.8507], ["Ga", 0.18, 0.0146, 0.6677], ["O", 0.3606, 0.6219, 0.7939], ["O", 0.2172, 0.511, 0.853], ["Ga", 0.9665, 0.5779, 0.8182], ["O", 0.1477, 0.8415, 0.6468], ["O", 0.7176, 0.1101, 0.8526], ["Ga", 0.7729, 0.7111, 0.7201], ["Ga", 0.6541, 0.1575, 0.9477], ["Al", 0.8181, 0.8265, 0.6663], ["Ga", 0.0916, 0.1381, 0.8882], ["O", 0.8211, 0.1739, 0.647], ["O", 0.2086, 0.3346, 0.9615], ["Al", 0.4788, 0.5103, 0.6819], ["O", 0.5298, 0.5277, 0.9613], ["O", 0.4564, 0.3385, 0.6952], ["Ga", 0.2267, 0.6802, 0.7706], ["O", 0.7136, 0.3675, 0.8675], ["O", 0.8262, 0.5342, 0.9179], ["O", 0.4871, 0.488, 0.6445], ["O", 0.6431, 0.7796, 0.9131], ["O", 0.2382, 0.3751, 0.7458], ["Al", 0.1477, 0.971, 0.9421], ["Ga", 0.3014, 0.0457, 0.8497], ["Al", 0.9864, 0.6591, 0.9418], ["O", 0.8244, 0.6473, 0.9638], ["O", 0.4666, 0.1967, 0.7471], ["O", 0.6488, 0.224, 0.6923], ["Al", 0.7924, 0.8997, 0.7798]]}, "definitions": "The barrier for holes is the channel's valence edge less the insulator's, and that for electrons is the insulator's conduction edge less the channel's. By our own rule, the glass's valence edge passes over one filled level for every 20 anions, which in oxides usually puts it 0.2 to 0.7 eV under the highest, and with nitrogen can put it further. Its conduction edge passes over up to as many empty levels that are spread over fewer than ten atoms.", "run_times": ["r²SCAN and HSE06 on the channel's crystal (8 atoms): 8 s on 16 vCPUs (Intel Xeon).", "melt, quench and vibrations of the glass with PET-MAD, 6 runs (125 atoms): 1,431 to 3,516 s each on 4 vCPUs (AMD EPYC, Intel Xeon).", "r²SCAN relaxation of the glass in the DFT code, 6 runs (125 atoms): 185 to 654 s each on 16 vCPUs (AMD EPYC, Intel Xeon).", "levels of the glass in the DFT code, once with HSE06 and twice with dielectric-dependent PBE0, 6 runs (125 atoms): 289 to 630 s each on 16 vCPUs (AMD EPYC, Intel Xeon).", "melt and quench of the insulator on the channel with PET-MAD, 10 runs (295 atoms): 761 to 2,225 s each on 16 vCPUs (AMD EPYC, Intel Xeon).", "r²SCAN relaxation of the stack in the DFT code, 10 runs (391 atoms): 231 to 528 s each on 16 vCPUs (Intel Xeon)."]}